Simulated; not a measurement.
{"formula": "LiMgPtO4", "space_group": "Imma", "property": "magnetic ground state among collinear orders", "method": {"name": "r²SCAN", "program": "dft", "known_error": "On oxides and halides that come out as metals without a U in our tests, it told rightly whether a magnet has a net moment or is an antiferromagnet in 25 of 44, and gave moments to 32 of 38 that have no magnetic order. Its competing phases and elements may have used any of our builds. Put on one zero, their energies agreed within 0.13 meV per atom in nine of ten, but about one magnetic run in fifty ended in another state."}, "notes": ["The moments are spins alone, and a site's is that within a sphere whose radius is about 0.4 of its atom's shortest bond.", "A label such as O1 counts that element's sites, in the structure's order.", "The values with spin–orbit coupling rest on a further run, with no atom moved and the spins started along c. All the others leave it out.", "Without a U, r²SCAN can turn an insulating oxide or halide with moments into a metal.", "r²SCAN can give a metal moments that are too large, or that the real one lacks, and can choose the wrong order."], "caution": "Some of these results are doubtful; see the notes after them.", "values": {"magnetic_order": "ferromagnetic", "kind_of_order_is_decided_in_this_method": true, "net_moment_μB_per_formula_unit": 0.98, "magnetisation_T": 0.15, "site_moments_μB": {"Pt": 0.29, "O1": 0.23, "O2": 0.04}, "spin_polarisation_at_fermi_level_percent": -89, "with_spin_orbit": {"sizes_of_spin_moments_μB": {"Pt": 0.29, "O": {"from": 0.04, "to": 0.21}}, "net_spin_moment_μB_per_formula_unit": 0.93}, "without_it_on_the_same_k_points": {"sizes_of_spin_moments_μB": {"Pt": 0.29, "O": {"from": 0.04, "to": 0.23}}, "net_spin_moment_μB_per_formula_unit": 0.97}, "list_of_orders": [{"order": "parallel spins", "energy_meV_per_magnetic_atom": 0}, {"order": "spins opposed in none of the Pt–Pt pairs at 3.04 Å, half at 5.18 Å and all at 5.96 Å", "energy_meV_per_magnetic_atom": 11.7}, {"order": "spins opposed in none of the Pt–Pt pairs at 3.04 Å, half at 5.18 Å and none at 5.96 Å", "energy_meV_per_magnetic_atom": 16.4}, {"order": "spins opposed in half of the Pt–Pt pairs at 3.04 Å, half at 5.18 Å and all at 5.96 Å", "energy_meV_per_magnetic_atom": 31}, {"order": "spins opposed in all of the Pt–Pt pairs at 3.04 Å, half at 5.18 Å and all at 5.96 Å", "energy_meV_per_magnetic_atom": 34}]}, "structure": {"cell": {"a": 5.96, "b": 6.077, "c": 8.475}, "sites": [["Li", "4e", 0, 0.25, 0.6415], ["Mg", "4c", 0.25, 0.25, 0.25], ["Pt", "4a", 0, 0, 0], ["O", "8h", 0, 0.0191, 0.2299], ["O", "8i", 0.2215, 0.25, 0.003]], "relaxed_in": "r²SCAN", "starting_structure": "a calculated one from the Alexandria database"}, "ground_state": {"method": "r²SCAN", "program": "dft", "energy_above_hull_meV_per_atom": 65}, "notes_on_the_results": {"notes": ["By their coarse meshes of k-points, the list's energies can be several meV off.", "The polarisation is averaged over about 0.1 eV, and is negative since it favours the minority spin.", "This is the lowest state found from nine collinear starts. The list's distances and energies, per Pt, are from rougher runs with fewer k-points, on the structure relaxed from parallel spins. With the two compared states relaxed and with the full k-points, the best other state lies 12.3 meV per Pt higher. The list leaves out further states, from +33 up.", "It isn't a half-metal: the majority spin has a gap of 2.10 eV, but the Fermi level lies 0.08 eV below it.", "Spin–orbit coupling takes the ground state's density of states at the Fermi level from 0.46 to 0.37 per eV per atom."]}}